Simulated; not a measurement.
{"formula": "C5H9ErN2O8", "space_group": "C222_1", "property": "surface energy and band edges", "of": {"face": "(0 2 1)", "terminations": ["H2O2, with O at 0.31 Å beneath it as cut", "H, with HN at 0.63 Å beneath it as cut"]}, "method": {"name": "r²SCAN+rVV10 on a slab", "program": "our DFT code"}, "notes": ["The cut breaks 3.7 Er–O (2.25 to 2.35 Å) bonds per nm², besides 3.7 H···O (2.01 to 2.02 Å) hydrogen bonds, for the two new faces together.", "The slab's two sides differ, so its energy and stress are their means, and any pair of numbers is in the order of the terminations.", "The slab is bare and stoichiometric. A learned potential (PET-OMat) chose its cut.", "The remaining notes are on the crystal's structure and ground state.", "Er is calculated as trivalent, with its 4f electrons held in the core, so their moment and levels are left out. Its PAW file is pslibrary's, regenerated with an added f projector that was set by agreement with VASP.", "The gap in r²SCAN+rVV10 is usually too narrow, but the 4f levels that are left out, above all Pr's and Tb's, can really lie inside a wide gap, and make the real one narrower still."], "caution": "Some of these results are doubtful; see the notes after them.", "structure": {"cell": {"a": 6.579, "b": 18.25, "c": 8.317}, "sites": [["N", "8c", 0.1413, 0.0603, 0.1664], ["H", "4a", 0.7463, 0, 0], ["H", "4b", 0, 0.1532, 0.25], ["H", "4b", 0, 0.8117, 0.25], ["H", "8c", 0.16, 0.0048, 0.1725], ["H", "8c", 0.2034, 0.2092, 0.4449], ["H", "8c", 0.2388, 0.0913, 0.0997], ["Er", "4b", 0, 0.3567, 0.25], ["C", "4a", 0.5785, 0, 0], ["C", "4b", 0, 0.0935, 0.25], ["C", "4b", 0, 0.872, 0.25], ["C", "8c", 0.2322, 0.2558, 0.5265], ["O", "8c", 0.0128, 0.4492, 0.429], ["O", "8c", 0.1664, 0.0959, 0.727], ["O", "8c", 0.1735, 0.318, 0.4821], ["O", "8c", 0.1777, 0.2566, 0.1567]], "relaxed_in": "r²SCAN+rVV10", "starting_structure": "a measured one from the Crystallography Open Database", "slab": {"atoms": 150, "thickness_A": 18.4, "surface_cell": {"a": 6.58, "b": 12.78, "gamma": 104.9}}}, "values": {"mean_surface_energy_J_per_m2": null, "ionisation_energy_eV": null, "electron_affinity_eV": null}, "ground_state": {"method": "r²SCAN+rVV10", "program": "our DFT code", "energy_above_hull_meV_per_atom": 123, "magnetic_order_without_4f_moments": "none"}, "notes_on_the_results": {"notes": ["As cut, the slab has an electric field inside, from a polar cut or from charge that passes between its sides, and it wasn't relaxed. Another termination of this face needn't have one. Such a field tilts a slab's levels, and makes its energy depend on its thickness. So its figures are unreliable, and none is given as a value."], "on_the_method": {"known_error": "None applies, since it gives no value."}}, "run_times": {"this_property": ["The learned potential PET-OMat, first guess at the structure, which DFT may not use (50 atoms): 23 s on 4 vCPUs (Intel Xeon).", "The learned potential PET-OMat, screening and relaxations of candidate slabs, 6 runs: from 10 s (at most 128 atoms) to 23 min (at most 200 atoms, 8 faces) on 16 vCPUs (AMD EPYC), summing to 53 min.", "Our DFT code, r²SCAN+rVV10 relaxation in a fixed cell, 4 runs (cell with vacuum): from 74 s (100 atoms, 4 k-points, 10 steps) to 3.6 min (150 atoms, 4 k-points, 15 steps) on 16 vCPUs (Intel Xeon), summing to 10 min.", "Our DFT code, r²SCAN+rVV10 single point, 15 runs: from 6 s (50 atoms, 32 k-points) to 17 min (250 atoms, 36 k-points, cell with vacuum) on 16 vCPUs, summing to 55 min.", "Our DFT code, r²SCAN+rVV10 single point with band energies, 3 runs: from 23 s (50 atoms, 36 k-points, bands at 1 k-point) to 5.4 min (300 atoms, 6 k-points, bands at 10 k-points, cell with vacuum) on 16 vCPUs (Intel Xeon), summing to 7.8 min.", "Our DFT code, r²SCAN+rVV10 single point with band energies (50 atoms, 15 k-points, bands at 1 k-point): 28 s on 4 vCPUs (Intel Xeon).", "Our DFT code, HSE06 single point with band energies (50 atoms, 15 k-points, bands at 1 k-point): 3.1 min on 16 vCPUs (Intel Xeon).", "Our DFT code, HSE06 single point (200 atoms, 2 k-points, cell with vacuum): 70 min on 32 vCPUs (Intel Xeon).", "Together these used 72 vCPU-hours.", "These runs were for 4 cuts of its faces together."]}}